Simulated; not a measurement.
{"formula": "Cu2CdGeTe4", "space_group": "I-42m", "property": "surface energy and band edges", "of": {"face": "(1 0 1)", "termination": "half a plane of Cd, with Te at 0.69 Å beneath it as cut"}, "method": {"name": "r²SCAN+rVV10 on a slab, with HSE06 for the band edges that are marked so", "program": "dft", "known_error": "In our tests on ten faces, ionisation energies were on average 0.4 eV off in HSE06 and 0.8 in r²SCAN, and up to 1.1 and 1.7 too low (MgO), and seven faces' affinities 0.3 and 0.4 eV off on average, and up to 0.9 and 1.2; the surface energy is untested."}, "notes": ["The cut leaves half of one plane on each side, and a face that ends in a whole plane can have very different values.", "The cut breaks 4.8 Cd–Te (2.82 Å) and 4.8 Cu–Te (2.56 Å) bonds per nm², for the two new faces together.", "The slab is bare and stoichiometric. A learned potential (PET-OMat) chose its cut and starting positions, from which r²SCAN+rVV10 relaxed it, with its middle held. A reconstruction may have been missed.", "The remaining notes are on the crystal's structure and ground state.", "r²SCAN+rVV10 puts Cu's and Ag's filled d levels too high, so such a compound's gap is typically 0.6 to 1.1 eV too narrow, and can close.", "With spin–orbit coupling a gap in r²SCAN+rVV10 is usually too narrow, so it needn't be nearer the real one than the gap without."], "caution": "Some of these results are doubtful; see the notes after them.", "values": {"surface_energy_J_per_m2": 0.57, "ionisation_energy_eV": 4.75, "electron_affinity_eV": 4.59, "ionisation_energy_hse06_eV": 5.12, "electron_affinity_hse06_eV": 4.43, "gap_at_face_eV": 0.16, "tensile_surface_stress_averaged_over_directions_N_per_m": -0.2, "outer_atoms_move_out_from_slab_middle_A": {"Cd": -1.64}}, "structure": {"cell": {"a": 6.151, "c": 11.918}, "sites": [["Cu", "4d", 0, 0.5, 0.25], ["Cd", "2a", 0, 0, 0], ["Ge", "2b", 0, 0, 0.5], ["Te", "8i", 0.2359, 0.2359, 0.3622]], "relaxed_in": "r²SCAN+rVV10", "starting_structure": "a calculated one from the Materials Project", "slab": {"atoms": 64, "thickness_A": 21.9, "surface_cell": {"a": 6.15, "b": 13.41, "gamma": 90.0}}}, "ground_state": {"method": "r²SCAN+rVV10", "program": "dft", "energy_above_hull_meV_per_atom": 13, "magnetic_order": "none"}, "notes_on_the_results": {"notes": ["Relaxing forms new Cu–Cd bonds of 2.76 Å.", "It moves Cd atoms by up to 1.7 Å, so the values are of a face that has rearranged, and may no longer end as it was cut.", "The values leave out spin–orbit coupling, which takes the crystal's gap from 0.16 to 0.00 eV, and can move both band edges. If it inverts the bands, the real face may have states that cross the gap."]}, "run_times": {"this_property": ["The learned potential PET-OMat, screening and relaxations of candidate slabs, 4 runs (at most 128 atoms): from 37 s (1 face) to 3.5 min (13 faces) on 16 vCPUs, summing to 6.0 min.", "r²SCAN+rVV10 relaxation in a fixed cell, 7 runs (cell with vacuum): from 2.6 min (24 atoms, 16 k-points, 3 steps) to 27 min (64 atoms, 8 k-points, 5 steps) on 16 vCPUs, summing to 66 min.", "r²SCAN+rVV10 single point, 13 runs: from 64 s (24 atoms, 25 k-points, cell with vacuum) to 9.3 min (64 atoms, 15 k-points, cell with vacuum) on 16 vCPUs, summing to 47 min.", "r²SCAN+rVV10 single point, 6 runs: from 19 s (8 atoms, 128 k-points) to 89 s (24 atoms, 9 k-points, cell with vacuum) on 4 vCPUs (AMD EPYC), summing to 5.3 min.", "r²SCAN+rVV10 single point with band energies, 2 runs (cell with vacuum): 3.2 min (32 atoms, 25 k-points, bands at 16 k-points) and 22 min (64 atoms, 15 k-points, bands at 14 k-points) on 16 vCPUs (AMD EPYC).", "r²SCAN+rVV10 single point with band energies (8 atoms, 75 k-points, bands at 1 k-point): 13 s on 4 vCPUs (AMD EPYC).", "HSE06 single point with band energies, 2 runs (8 atoms, 75 k-points): 34 s (bands at 1 k-point) and 46 s (bands at 3 k-points) on 16 vCPUs (AMD EPYC).", "HSE06 single point, 3 runs: from 26 s (8 atoms, 75 k-points) to 16 min (24 atoms, 9 k-points, cell with vacuum) on 16 vCPUs, summing to 24 min.", "HSE06 single point (48 atoms, 6 k-points, cell with vacuum): 4.5 h on 32 vCPUs (AMD EPYC).", "Together these used 189 vCPU-hours.", "These runs were for 4 cuts of its faces together."]}}